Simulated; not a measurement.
{"formula": "AuInSe2", "space_group": "P-42_1m", "property": "effective masses", "method": {"name": "r²SCAN+rVV10 without spin–orbit coupling or phonons, as the bare bands' conductivity masses, averaged over each edge's carriers at 300 K", "program": "The DFT code and BoltzTraP2 26.3.1", "known_error": "In our tests against HSE06 with spin–orbit coupling, r²SCAN's mean masses were 8% off for the electrons of 12 semiconductors and 13% off for the holes of nine, which were mostly too light."}, "notes": ["A carrier's mass is the harmonic mean over directions.", "The distance to the next band is the least at one k-point, among the states within 0.1 eV of the edge.", "Spin–orbit coupling on its heavy atoms can change the masses markedly.", "Coordinates of k are in the reciprocal axes of the conventional cell.", "The remaining notes are on the crystal's structure and ground state.", "The gap in r²SCAN+rVV10 is typically 20 to 30% too narrow, by our tests.", "With spin–orbit coupling a gap in r²SCAN+rVV10 is usually too narrow, so it needn't be nearer the real one than the gap without."], "caution": "The crystal's structure or ground state is in some doubt; see the notes after the results.", "structure": {"cell": {"a": 5.818, "c": 6.338}, "sites": [["Au", "2c", 0, 0.5, 0.3031], ["In", "2a", 0, 0, 0], ["Se", "4e", 0.2077, 0.7077, 0.742]], "relaxed_in": "r²SCAN+rVV10", "starting_structure": "a calculated one from the Alexandria database"}, "values": {"electron_mass_mₑ": 1.0, "electron_masses_by_direction_mₑ": {"in the ab plane": 0.92, "along c": 1.4}, "electron_density_of_states_mass_mₑ": 1.4, "effective_density_of_conduction_states_at_300_K_per_cm3": 4.3e+19, "conduction_bottom_at": "near k = (0, 0, 0.13)", "distance_to_the_next_conduction_band_eV": 0.57, "hole_mass_mₑ": 1.1, "hole_masses_by_direction_mₑ": {"in the ab plane": 1.2, "along c": 0.83}, "hole_density_of_states_mass_mₑ": 4.0, "effective_density_of_valence_states_at_300_K_per_cm3": 2e+20, "valence_top_at": "near k = (0.43, 0, 0.5)", "distance_to_the_next_valence_band_eV": 0.0}, "ground_state": {"method": "r²SCAN+rVV10", "program": "dft", "energy_above_hull_meV_per_atom": 23, "magnetic_order": "none"}, "notes_on_the_results": {"notes": ["The remaining notes are on the crystal's structure and ground state.", "Another structure of this formula, one from OQMD in space group I-42m, lies 7 meV per atom below the crystal."]}, "run_times": {"this_property": ["r²SCAN+rVV10 single point with band energies, 2 runs (8 atoms, 48 k-points): 9 s (bands at 1 k-point) and 15 s (bands at 36 k-points) on 4 vCPUs (AMD EPYC).", "r²SCAN+rVV10 single point with band energies, 5 runs (8 atoms, 48 k-points): from 15 s (bands at 205 k-points) to 27 s (bands at 320 k-points) on 16 vCPUs (AMD EPYC), summing to 1.7 min.", "BoltzTraP2, band interpolation and Boltzmann transport (8 atoms, 5 bands, 638 irreducible k-points): 21 s on 4 vCPUs (AMD EPYC).", "Together these used 30 vCPU-minutes."]}}